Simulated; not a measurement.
{"series": "Permittivity and gap: perovskite SrZrO₃ with 4 M for Sr in 8 formula units, with its cations in a quasi-random order, stress-free", "what_changes": "M", "about": "These values are gathered from the members' own records, and the series may have further members that aren't given here. A pair of members is compared in the methods that have both. The methods disagree on it if two put it in opposite orders, each by more than any stated margin, and it's otherwise too close to tell if one is within that margin. Signs are counted likewise. A percentage is null where the mean size is within the margin. Agreement between methods doesn't show that they're right.", "quantities": [{"quantity": "1000 over the mean static permittivity", "methods_and_checks": ["DFT in VASP at 0 K, in small ordered cells, from structures that the learned potential PET-MAD proposed. Each functional has its own relaxations. A ferroelectric cell's permittivity is that of one frozen domain. So a dopant or strain that makes it more polar can lower it here, and yet raise it at room temperature, by bringing the Curie point nearer. No such permittivity has a check against measurements. Of the checks against measurements that bear on such cells, r²SCAN+rVV10 passed 2 and missed 1, as the members' records say. It missed the check of changes with doping and alloying. A doped cell is one arrangement in one shape of cell, either of which can decide the sign of a change."], "members": [{"member": "Ba", "note": "As the cell repeats, its added Ba atoms form an endless network of sites under 4 Å apart. Its own record lists a doubt.", "r²SCAN+rVV10": 21.9, "PBEsol": 17.5, "LDA": 17.4}, {"member": "Ca", "note": "As the cell repeats, its added Ca atoms form an endless network of sites under 4 Å apart. By formal charges, its ions' shifts give a polarisation in µC/cm² of 2 in r²SCAN+rVV10, 1.8 in PBEsol and 1.9 in the LDA. Its own record lists a doubt.", "r²SCAN+rVV10": 28.2, "PBEsol": 25.5, "LDA": 28.4}], "agreement": {"margin": 0.4, "all methods": {"on_each_member's_sign": {"agree": 2, "disagree": 0}, "on_each_pair's_order": {"agree": 1, "disagree": 0}}, "PBEsol against r²SCAN+rVV10": {"on_each_member's_sign": {"agree": 2, "disagree": 0}, "on_each_pair's_order": {"agree": 1, "disagree": 0}, "mean_difference": -3.55, "mean_absolute_difference_as_percent_of_the_mean_size": 14.2, "mean_absolute_difference_in_changes_between_members_as_percent_of_their_mean_size": 27.0}, "LDA against r²SCAN+rVV10": {"on_each_member's_sign": {"agree": 2, "disagree": 0}, "on_each_pair's_order": {"agree": 1, "disagree": 0}, "mean_difference": -2.15, "mean_absolute_difference_as_percent_of_the_mean_size": 9.4, "mean_absolute_difference_in_changes_between_members_as_percent_of_their_mean_size": 74.6}}}, {"quantity": "the permittivity between fields of ±1 MV/cm along the most polarisable axis", "methods_and_checks": ["DFT in VASP at 0 K, in small ordered cells, from structures that the learned potential PET-MAD proposed. Each functional has its own relaxations. For such cells it has no check against measurements. A doped cell is one arrangement in one shape of cell, either of which can decide the sign of a change."], "members": [{"member": "Ba", "note": "As the cell repeats, its added Ba atoms form an endless network of sites under 4 Å apart. Its own record lists a doubt.", "r²SCAN+rVV10": 50.5, "PBEsol": 65.5, "LDA": 61.8}, {"member": "Ca", "note": "As the cell repeats, its added Ca atoms form an endless network of sites under 4 Å apart. Its own record lists a doubt.", "r²SCAN+rVV10": 42.8, "PBEsol": 49.0, "LDA": 45.3}], "agreement": {"margin": 1.5, "all methods": {"on_each_member's_sign": {"agree": 2, "disagree": 0}, "on_each_pair's_order": {"agree": 1, "disagree": 0}}, "PBEsol against r²SCAN+rVV10": {"on_each_member's_sign": {"agree": 2, "disagree": 0}, "on_each_pair's_order": {"agree": 1, "disagree": 0}, "mean_difference": 10.6, "mean_absolute_difference_as_percent_of_the_mean_size": 22.7, "mean_absolute_difference_in_changes_between_members_as_percent_of_their_mean_size": 114.3}, "LDA against r²SCAN+rVV10": {"on_each_member's_sign": {"agree": 2, "disagree": 0}, "on_each_pair's_order": {"agree": 1, "disagree": 0}, "mean_difference": 6.9, "mean_absolute_difference_as_percent_of_the_mean_size": 14.8, "mean_absolute_difference_in_changes_between_members_as_percent_of_their_mean_size": 114.3}}}, {"quantity": "the gap, in eV", "methods_and_checks": ["DFT in VASP at 0 K, in small ordered cells, from structures that the learned potential PET-MAD proposed. Each functional has its own relaxations, but for the hybrids and any G₀W₀, which are on the r²SCAN+rVV10 structures. Of the checks against measurements that bear on such cells, HSE06 passed 1 and missed none, as the members' records say. A doped cell is one arrangement in one shape of cell, either of which can decide the sign of a change."], "members": [{"member": "Ba", "note": "As the cell repeats, its added Ba atoms form an endless network of sites under 4 Å apart. Its own record lists a doubt.", "r²SCAN+rVV10": 4.0, "PBEsol": 3.47, "LDA": 3.49, "HSE06": 5.02, "dielectric-dependent hybrid": 5.39}, {"member": "Ca", "note": "As the cell repeats, its added Ca atoms form an endless network of sites under 4 Å apart. Its own record lists a doubt.", "r²SCAN+rVV10": 4.45, "PBEsol": 3.89, "LDA": 3.92, "HSE06": 5.54, "dielectric-dependent hybrid": 5.95}], "agreement": {"margin": 0.02, "all methods": {"on_each_member's_sign": {"agree": 2, "disagree": 0}, "on_each_pair's_order": {"agree": 1, "disagree": 0}}, "PBEsol against r²SCAN+rVV10": {"on_each_member's_sign": {"agree": 2, "disagree": 0}, "on_each_pair's_order": {"agree": 1, "disagree": 0}, "mean_difference": -0.545, "mean_absolute_difference_as_percent_of_the_mean_size": 12.9, "mean_absolute_difference_in_changes_between_members_as_percent_of_their_mean_size": 6.7}, "LDA against r²SCAN+rVV10": {"on_each_member's_sign": {"agree": 2, "disagree": 0}, "on_each_pair's_order": {"agree": 1, "disagree": 0}, "mean_difference": -0.52, "mean_absolute_difference_as_percent_of_the_mean_size": 12.3, "mean_absolute_difference_in_changes_between_members_as_percent_of_their_mean_size": 4.4}, "HSE06 against r²SCAN+rVV10": {"on_each_member's_sign": {"agree": 2, "disagree": 0}, "on_each_pair's_order": {"agree": 1, "disagree": 0}, "mean_difference": 1.05, "mean_absolute_difference_as_percent_of_the_mean_size": 25.0, "mean_absolute_difference_in_changes_between_members_as_percent_of_their_mean_size": 15.6}, "dielectric-dependent hybrid against r²SCAN+rVV10": {"on_each_member's_sign": {"agree": 2, "disagree": 0}, "on_each_pair's_order": {"agree": 1, "disagree": 0}, "mean_difference": 1.44, "mean_absolute_difference_as_percent_of_the_mean_size": 34.2, "mean_absolute_difference_in_changes_between_members_as_percent_of_their_mean_size": 24.4}}}]}